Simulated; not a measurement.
{"formula": "HgZn3Se4", "space_group": "Pmn2_1", "property": "point defect", "of": {"defect": "F on Se's site", "site": ["Se", "4b", 0.2364, 0.6579, 0.3583]}, "method": {"name": "r²SCAN+rVV10 supercell at one k-point, searched from several starting structures in PBEsol, corrected for its size, and set against HSE06's band edges", "program": "VASP 6.6.1, with our DFT code for the band edges and the permittivity, and pydefect 0.10.1 for the correction", "known_error": "Twenty donors' levels were 0.15 eV from measured ones on average, but the seven deeper than 0.1 eV were 0.4 off and the worst 1.4; formation energies were 0.5 eV off for Schottky and Frenkel pairs, nearly all in halides, and a like calculation of neutral oxygen vacancies was 0.8 eV off."}, "notes": ["Charges from +1 to −1 were calculated, in a supercell of 48 atoms whose images lie 9.7 Å apart. There, at one mean-value k-point, away from Γ, VASP relaxed 15 defect structures with PBEsol, and then, with r²SCAN+rVV10, the best at each charge that the defect held. A relaxation stops, often at its first step in the second functional, once it is predicted to gain under 4 meV more in the first or 8 meV in the second, and that gain is counted. One that runs out of steps may have up to 50 meV left. The size correction (after Kumagai and Oba) uses a static permittivity of 10.9 to 11.7 by axis. Of three sites it is on the one that is lowest at a charge of +1, by 0.05 and 0.15 eV in PBEsol. Its other charges were started only there, and on another site its levels may differ.", "F₂ is taken as no richer than at 1000 K and 1 bar, and all else is at 0 K.", "Only the nearest neighbours are listed, so longer bonds may be left out.", "The remaining notes are on the crystal's structure and ground state.", "Without spin–orbit coupling, a narrow gap in r²SCAN+rVV10 of a compound of Sb, Te, Hg or Tl can be too wide as well as too narrow."], "structure": {"cell": {"a": 8.127, "b": 7.031, "c": 6.69}, "sites": [["Hg", "2a", 0, 0.1651, 0], ["Zn", "2a", 0, 0.8261, 0.4948], ["Zn", "4b", 0.2495, 0.3357, 0.4927], ["Se", "2a", 0, 0.161, 0.3953], ["Se", "2a", 0, 0.8109, 0.86], ["Se", "4b", 0.2364, 0.6579, 0.3583]], "relaxed_in": "r²SCAN+rVV10", "starting_structure": "a calculated one from the Alexandria database"}, "values": {"host_band_gap_eV": 1.69, "stable_charges": [1, -1], "transition_levels": [{"charges": "+1/-1", "above_valence_band_eV": 1.11, "below_conduction_band_eV": 0.58}], "formation_energy_with_fermi_level_at_valence_band_top_eV": {"+1": 0.45, "0": 1.99, "-1": 2.67}, "formation_energy_with_fermi_level_in_mid_gap_eV": 1.3, "growth_for_these_energies": {"favours_the_defect": "most", "chemical_potentials_from_elements_at_0_K_eV": {"F": -3.35, "Se": -0.51}, "in_equilibrium_with": ["the phases into which the crystal would decompose, in its place", "elemental Hg", "solid HgSe from the Materials Project", "solid ZnSe from the Materials Project", "solid ZnF₂ from the Materials Project"]}, "capture_of_a_carrier": {"charge_before": 0, "captures": "electron", "zero_phonon_line_eV": 1.02, "relaxation_energy_eV": 1.13, "mean_phonon_energy_meV": 10, "huang_rhys_factor": 115.8, "classical_barrier_to_nonradiative_capture_eV": 0.0, "emission_peak_if_radiative_eV": null, "emission_width_at_300_K_eV": null}}, "ground_state": {"method": "r²SCAN+rVV10", "program": "our DFT code", "energy_above_hull_meV_per_atom": 15, "magnetic_order": "none"}, "notes_on_the_results": {"notes": ["Aligned by the mean electrostatic potential, HSE06's valence-band top lies 0.30 eV below r²SCAN+rVV10's, and its conduction-band bottom 0.27 eV above r²SCAN+rVV10's, whose gap is 1.12 eV with the supercell's settings. These values leave out spin–orbit coupling, which narrows the ground state's gap by 0.10 eV. Unless it is said below, a deep level stays put while those edges move, so its depth changes by that edge's shift.", "The level (+1/−1) takes more than one electron at once (negative U), and there the charge 0 lies 0.43 eV higher.", "At a charge of +1, it has 2 Zn at 2.00 Å, where Se had 3 Zn at 2.44 Å and 1 Hg at 2.65 Å (of which 1 Hg is now 3.52 Å away and 1 Zn is now 3.33 Å away), and lies 0.6 Å off the site. At a charge of −1, it has 2 Zn at 1.99 Å and 1 Hg at 2.82 Å, where Se had 3 Zn at 2.44 Å and 1 Hg at 2.65 Å (of which 1 Zn is now 3.19 Å away), and lies 1.1 Å off the site, and one Hg atom has moved 1.3 Å towards the defect's site.", "These energies put the crystal 15 meV per atom above its competing phases of other formulas, which is within the functional's error, so it is taken as level with them, which narrows the chemical potentials' range or fixes them.", "At a charge of 0 the defect can capture an electron from the conduction-band bottom, which frees 1.02 eV. The atoms then move, by 13.7 amu^½ Å in mass-weighted distance, and give 1.13 eV to phonons, which is more than that, so it gives off no light. Of that relaxation, 0.09 eV is the correction for the cell's size, mostly for the ions' polarisation beyond it. The motion and its forces are only those within the cell. By the forces that set off that motion, the phonons' mean energy is 10 meV, and so the Huang–Rhys factor is 116. The two states' parabolas cross 0.00 eV up, which is the classical barrier to capture without light. Any error in HSE06's gap passes into these energies. This capture is at the level (0/−1), 0.68 eV above the valence-band top and 1.02 eV below the conduction-band bottom. That isn't among the levels above, since the state at a charge of 0 misses being stable by 0.43 eV where it comes nearest. In that state, with one unpaired electron and 39% of the atoms' spin on one Hg, it has 2 Zn at 2.02 Å, where Se had 3 Zn at 2.44 Å and 1 Hg at 2.65 Å (of which 1 Hg is now 2.86 Å away and 1 Zn is now 3.05 Å away), and lies 0.8 Å off the site. Stiff modes rule the phonons' mean energy, so the Huang–Rhys factor is a lower bound. In our tests in GaN, this method's emission peaks were 0.15 to 0.9 eV too low."]}, "run_times": {"this_property": ["Our DFT code, r²SCAN single point, 2 runs (16 atoms): 26 s (36 k-points) and 62 s (96 k-points) on 4 vCPUs (Intel Xeon).", "Our DFT code, r²SCAN single point with band energies (16 atoms, 36 k-points, bands at 72 k-points): 19 s on 16 vCPUs (AMD EPYC).", "Our DFT code, r²SCAN single point with band energies, 2 runs (16 atoms): 12 s (36 k-points, bands at 5 k-points) and 51 s (54 k-points, bands at 4 k-points) on 4 vCPUs.", "Our DFT code, HSE06 single point (16 atoms, 54 k-points): 4.9 min on 16 vCPUs (AMD EPYC).", "Our DFT code, r²SCAN DFPT Γ-point phonons, permittivity and Born charges with their ground state (16 atoms, 72 k-points, 150-point k-mesh for the density and further k-points of its own for the field's response): 16 min on 4 vCPUs (Intel Xeon 6975P-C).", "pydefect, finite-size charge corrections, 16 runs: 2 to 3 s each on 4 vCPUs (AMD EPYC), summing to 39 s.", "Its runs, timed or not, include those on the perfect crystal, and any on an element, but not those behind its hull of competing phases."]}}